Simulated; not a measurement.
{"formula": "CaIn", "space_group": "I4/mmm", "property": "phonon spectrum", "method": {"name": "harmonic phonons by finite displacements in r²SCAN", "program": "The DFT code for the forces and phonopy 4.13 for the interpolation, with our own scripts for the force constants and sums", "known_error": "In our tests on crystals that r²SCAN makes metals without moments, the entropy at 298 K was typically 2% from the measured one and at worst 13% too low (13 crystals), the highest optical frequency at Γ, without any longitudinal shift, typically 4% and at worst 14% (14), and the zone's boundary wasn't tested."}, "notes": ["The force constants are from frozen waves at 4 distinct wavevectors, on a superlattice that is at least 13 Å across.", "The electrons are smeared by 0.15 eV, which weakens any anomaly that comes from the Fermi surface.", "The sums over the modes are given whether or not the crystal survives to each temperature, and leave out anharmonicity, thermal expansion and the electrons' part.", "The k-points can move a metal's low modes far: in our tests a denser mesh raised one by half in one metal, and made a large imaginary one real in another.", "An instability that the Fermi surface causes between the calculated wavevectors could be missed, as could a weak one to a uniform strain.", "The Debye temperature is that of a Debye spectrum with the same mean frequency, and can lie far from the usual one, which rests on the sound waves.", "The dispersion's lines are in the reciprocal axes of the conventional cell, and run from Γ up to the wave that doubles the primitive cell. A point with * is interpolated, which is least sure for the lowest branches, and can make a real mode imaginary.", "Wavevectors q are in the reciprocal axes of the conventional cell."], "values": {"has_imaginary_modes": false, "highest_frequency_cm-1": 199, "optical_frequencies_at_gamma_cm-1": [37, 66, 66, 70, 76, 76, 76, 84, 85, 109, 109, 127, 144, 144, 158, 174, 188, 188, 191, 191, 199], "frequencies_at_zone_boundary_cm-1": {"q = (1/2, 0, 1/2)": [40, 44, 59, 64, 66, 75, 78, 80, 83, 84, 92, 99, 127, 130, 143, 146, 151, 156, 161, 163, 170, 183, 187, 188], "q = (1/2, 1/2, 0)": [54, 57, 66, 69, 73, 79, 80, 82, 83, 89, 95, 102, 135, 146, 150, 155, 156, 156, 161, 163, 164, 168, 176, 191], "q = (0, 0, 1)": [73, 74, 74, 80, 81, 83, 83, 91, 92, 92, 94, 95, 123, 123, 130, 130, 134, 144, 155, 180, 180, 185, 185, 187]}, "dispersion_cm-1": {"(ζ, 0, 0)": {"ζ = 0": [0, 0, 0, 37, 66, 66, 70, 76, 76, 76, 84, 85, 109, 109, 127, 144, 144, 158, 174, 188, 188, 191, 191, 199], "ζ = 1/4*": [28, 29, 38, 52, 66, 71, 72, 74, 77, 81, 86, 91, 113, 122, 129, 141, 150, 156, 171, 182, 184, 187, 190, 197], "ζ = 1/2*": [52, 52, 63, 69, 76, 76, 78, 79, 81, 82, 88, 101, 122, 131, 135, 150, 151, 160, 164, 167, 169, 184, 187, 192], "ζ = 3/4*": [68, 70, 74, 75, 78, 80, 83, 84, 86, 92, 93, 98, 127, 128, 134, 139, 142, 147, 158, 172, 179, 181, 185, 188], "ζ = 1": [73, 74, 74, 80, 81, 83, 83, 91, 92, 92, 94, 95, 123, 123, 130, 130, 134, 144, 155, 180, 180, 185, 185, 187]}, "(ζ, ζ, 0)": {"ζ = 0": [0, 0, 0, 37, 66, 66, 70, 76, 76, 76, 84, 85, 109, 109, 127, 144, 144, 158, 174, 188, 188, 191, 191, 199], "ζ = 1/8*": [18, 20, 31, 45, 67, 68, 71, 74, 75, 83, 85, 86, 114, 114, 128, 143, 146, 157, 173, 186, 186, 188, 190, 198], "ζ = 1/4*": [34, 39, 58, 59, 68, 69, 75, 75, 76, 85, 91, 92, 124, 127, 133, 143, 153, 154, 169, 179, 180, 181, 187, 195], "ζ = 3/8*": [48, 52, 66, 69, 71, 77, 78, 79, 82, 84, 94, 99, 132, 143, 144, 144, 149, 161, 165, 166, 171, 172, 181, 192], "ζ = 1/2": [54, 57, 66, 69, 73, 79, 80, 82, 83, 89, 95, 102, 135, 146, 150, 155, 156, 156, 161, 163, 164, 168, 176, 191]}, "(0, 0, ζ)": {"ζ = 0": [0, 0, 0, 37, 66, 66, 70, 76, 76, 76, 84, 85, 109, 109, 127, 144, 144, 158, 174, 188, 188, 191, 191, 199], "ζ = 1/4*": [25, 25, 30, 44, 66, 66, 67, 75, 78, 78, 83, 85, 111, 111, 132, 142, 142, 157, 169, 187, 187, 190, 190, 196], "ζ = 1/2*": [48, 48, 58, 62, 69, 71, 71, 73, 82, 84, 84, 86, 116, 116, 137, 137, 142, 154, 157, 185, 185, 187, 187, 189], "ζ = 3/4*": [66, 66, 73, 74, 79, 79, 81, 81, 85, 90, 90, 92, 121, 121, 132, 132, 142, 148, 151, 181, 181, 186, 186, 187], "ζ = 1": [73, 74, 74, 80, 81, 83, 83, 91, 92, 92, 94, 95, 123, 123, 130, 130, 134, 144, 155, 180, 180, 185, 185, 187]}}, "density_of_states": {"bin_width_cm-1": 10, "percent_of_modes": [0, 0, 1, 1, 3, 5, 8, 14, 13, 5, 0, 1, 3, 7, 8, 8, 5, 6, 10, 2]}, "mean_frequency_cm-1": 116, "mean_frequency_by_element_cm-1": {"Ca": 150, "In": 82}, "debye_temperature_of_the_mean_frequency_K": 223, "widest_gap_cm-1": 7, "branch_groups": [{"branches": 12, "range_cm-1": [0, 102], "kinetic_energy_percent": {"In": 90}}, {"branches": 12, "range_cm-1": [109, 199], "kinetic_energy_percent": {"Ca": 90}}], "zero_point_energy_meV_per_atom": 21.6, "vibrational_free_energy_meV_per_atom": {"50 K": 21, "100 K": 14, "200 K": -12, "298 K": -51, "600 K": -212, "1000 K": -486}, "vibrational_entropy_J_per_K_mol_atoms": {"50 K": 6.5, "100 K": 17.5, "200 K": 32.6, "298 K": 42.1, "600 K": 59.3, "1000 K": 71.9}, "isochoric_heat_capacity_J_per_K_mol_atoms": {"50 K": 11.6, "100 K": 19.5, "200 K": 23.4, "298 K": 24.2, "600 K": 24.8, "1000 K": 24.9}, "isochoric_specific_heat_at_298_K_J_per_g_K": 0.313, "mean_on_site_force_constant_N_per_m": {"Ca": 56, "In": 52}, "rms_displacement_along_one_axis_at_298_K_Å": {"Ca": 0.116, "In": 0.117}, "rms_displacement_along_one_axis_at_0_K_Å": {"Ca": 0.056, "In": 0.045}, "rms_displacement_by_axis_at_298_K_Å": {"Ca": {"c": 0.123, "perpendicular to c": 0.112}, "In": {"c": 0.124, "perpendicular to c": 0.114}}}, "structure": {"cell": {"a": 7.361, "c": 8.34}, "sites": [["Ca", "4d", 0, 0.5, 0.25], ["Ca", "4e", 0, 0, 0.2078], ["In", "8h", 0.2822, 0.2822, 0]], "relaxed_in": "r²SCAN", "starting_structure": "a calculated one from the Materials Project"}, "ground_state": {"method": "r²SCAN", "program": "dft", "energy_above_hull_meV_per_atom": 0, "magnetic_order": "none"}, "notes_on_the_results": {"notes": ["The zone's boundary is listed only where a wave doubles the cell. The softest mode there has 83% of its kinetic energy on In and 17% on Ca."]}, "run_times": {"this_property": ["r²SCAN single point (8 atoms, 8×8×8 k-mesh): 16 s on 4 vCPUs (AMD EPYC).", "r²SCAN single point, 20 runs: from 21 s (8 atoms, 8×8×8 k-mesh) to 96 s (16 atoms, 256 k-points) on 16 vCPUs, summing to 16 min.", "phonopy, phonon spectrum and thermal properties from given force constants (8 atoms): 1 s on 4 vCPUs (AMD EPYC).", "phonopy, phonon density of states from given force constants (8 atoms): 2 s on 4 vCPUs (AMD EPYC).", "phonopy, phonon dispersion from given force constants (8 atoms): 2 s on 4 vCPUs (AMD EPYC).", "Together these used 4.4 vCPU-hours."]}}